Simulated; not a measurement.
{"formula": "CsIO3", "space_group": "R3m", "property": "the band gap as a Kohn–Sham gap plus an explicit derivative discontinuity", "method": {"name": "the GLLB-SC potential, starting from the crystal as relaxed in r²SCAN", "program": "GPAW 26.7.0", "run_in": "GLLB-SC", "in_general": "Kuisma and colleagues' potential (2010) models exact exchange, and jumps when an electron is added. It runs self-consistently on the ground state's structure, in any antiferromagnetic order, without spin–orbit coupling. Against measured gaps (Tran and Blaha's list, 2017), at measured cells, ours err by 0.35 eV without bias for 29 common s–p semiconductors. They average 0.8 eV too high for 19 wide-gap insulators, and 0.9 too low for four copper(I) compounds. GPAW gives the levels and the discontinuity, and our own scripts find the band edges. Any check in JDFTx uses pseudopotentials from an atomic solver of our own, since it can't read GPAW's files."}, "structure": {"cell": {"a": 6.632, "c": 8.122}, "sites": [["Cs", "3a", 0, 0, 0], ["I", "3a", 0, 0, 0.4823], ["O", "9b", 0.1399, 0.8601, 0.3787]], "relaxed_in": "r²SCAN", "starting_structure": "a calculated one from the Open Quantum Materials Database"}, "values": {"band_gap_in_GLLB-SC_in_eV": 4.96, "excess_of_the_least_direct_gap_over_the_band_gap_in_GLLB-SC_in_eV": 0}, "notes_on_the_results": {"notes": ["Band gap in GLLB-SC, by GPAW, on the structure that r²SCAN gave: 4.96 eV, direct, at the zone-boundary point k = (0, 1, 0.5). Here k is in the reciprocal axes of the conventional cell.", "The Kohn–Sham levels lie 3.63 eV apart, and the derivative discontinuity raises the empty ones by 1.33 eV.", "Band gap in r²SCAN itself, by our DFT code in the ground state: 3.51 eV, direct, at the zone-boundary point k = (0, 1, 0.5)."]}, "run_times": {"this_calculation": ["GPAW, GLLB-SC ground state and band-edge search (5 atoms, 108 k-points): 36 s on 16 vCPUs (Intel Xeon)."]}}